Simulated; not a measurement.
{"formula": "Bi12SnO20", "space_group": "I23", "property": "Raman spectrum", "method": {"name": "harmonic modes at Γ, from force constants, Born charges and Raman tensors by perturbation theory in r²SCAN, with Placzek's formula for a powder's areas at 532 nm and 300 K, off resonance", "program": "The DFT code, with our own scripts for the modes, their symmetries and their areas", "known_error": "In our tests on 40 insulators, half of 110 measured Raman lines were met within 1.4%, and nine in ten within 7%; the line of largest area was the one that is measured strongest in 8 of 10 crystals (whose spectra we took from memory), and no efficiency was set against a measured one."}, "notes": ["Strongest means of largest area. Widths aren't calculated, and a narrow line may stand taller.", "Only a few kinds of bond are examined in naming a mode's motion, so it may also stretch others.", "Polar modes are given at their transverse frequencies, with only the Raman area that is scattered within about 15 cm⁻¹ of those. Their longitudinal and oblique waves scatter at other frequencies, and are left out of the lines, the total and the shares.", "The vibrations are calculated without spin–orbit coupling, which can shift them with such heavy atoms.", "The remaining notes are on the crystal's structure and ground state.", "With spin–orbit coupling a gap in r²SCAN is usually too narrow, so it needn't be nearer the real one than the gap without."], "caution": "The crystal's structure or ground state is in some doubt; see the notes after the results.", "values": {"lines_allowed_by_symmetry": 40, "strongest_line_cm-1": 317, "strongest_line_percent_of_area": 25, "strongest_line_efficiency_1e-9_per_cm_per_sr": 860, "total_efficiency_1e-9_per_cm_per_sr": 3500, "lines": [{"frequency_cm-1": 46, "symmetry": "T", "area_percent_of_strongest": null, "kinetic_energy_and_motion": "Bi 93%"}, {"frequency_cm-1": 49, "symmetry": "T", "area_percent_of_strongest": null, "kinetic_energy_and_motion": "Bi 94%"}, {"frequency_cm-1": 54, "symmetry": "T", "area_percent_of_strongest": 27, "kinetic_energy_and_motion": "Bi 91%"}, {"frequency_cm-1": 63, "symmetry": "A", "area_percent_of_strongest": "<1", "kinetic_energy_and_motion": "Bi 89%"}, {"frequency_cm-1": 66, "symmetry": "E", "area_percent_of_strongest": 8, "kinetic_energy_and_motion": "Bi 97%"}, {"frequency_cm-1": 84, "symmetry": "A", "area_percent_of_strongest": 32, "kinetic_energy_and_motion": "Bi 80%, O 20%"}, {"frequency_cm-1": 87, "symmetry": "E", "area_percent_of_strongest": "<1", "kinetic_energy_and_motion": "Bi 94%"}, {"frequency_cm-1": 87, "symmetry": "T", "area_percent_of_strongest": 1, "kinetic_energy_and_motion": "Bi 88%"}, {"frequency_cm-1": 96, "symmetry": "T", "area_percent_of_strongest": 15, "kinetic_energy_and_motion": "Bi 85%"}, {"frequency_cm-1": 102, "symmetry": "T", "area_percent_of_strongest": "<1", "kinetic_energy_and_motion": "Bi 78%, O 20%"}, {"frequency_cm-1": 107, "symmetry": "T", "area_percent_of_strongest": 3, "kinetic_energy_and_motion": "Bi 54%, Sn 29%, O 17%"}, {"frequency_cm-1": 112, "symmetry": "T", "area_percent_of_strongest": 6, "kinetic_energy_and_motion": "Bi 59%, O 21%, Sn 20%"}, {"frequency_cm-1": 127, "symmetry": "E", "area_percent_of_strongest": 15, "kinetic_energy_and_motion": "Bi 92%"}, {"frequency_cm-1": 129, "symmetry": "T", "area_percent_of_strongest": 6, "kinetic_energy_and_motion": "Bi 83%, O 16%"}, {"frequency_cm-1": 143, "symmetry": "A", "area_percent_of_strongest": 16, "kinetic_energy_and_motion": "Bi 76%, O 24%"}, {"frequency_cm-1": 166, "symmetry": "A", "area_percent_of_strongest": 6, "kinetic_energy_and_motion": "O 70%, Bi 30%"}, {"frequency_cm-1": 169, "symmetry": "T", "area_percent_of_strongest": 5, "kinetic_energy_and_motion": "O 93%"}, {"frequency_cm-1": 180, "symmetry": "T", "area_percent_of_strongest": "<1", "kinetic_energy_and_motion": "O 85%"}, {"frequency_cm-1": 204, "symmetry": "E", "area_percent_of_strongest": 9, "kinetic_energy_and_motion": "O 97%"}, {"frequency_cm-1": 207, "symmetry": "T", "area_percent_of_strongest": 24, "kinetic_energy_and_motion": "O 82%, Bi 18%"}, {"frequency_cm-1": 219, "symmetry": "T", "area_percent_of_strongest": 5, "kinetic_energy_and_motion": "O 86%"}, {"frequency_cm-1": 246, "symmetry": "T", "area_percent_of_strongest": 3, "kinetic_energy_and_motion": "O 90%"}, {"frequency_cm-1": 252, "symmetry": "A", "area_percent_of_strongest": 27, "kinetic_energy_and_motion": "O 89%"}, {"frequency_cm-1": 279, "symmetry": "E", "area_percent_of_strongest": 6, "kinetic_energy_and_motion": "O 98%"}, {"frequency_cm-1": 279, "symmetry": "T", "area_percent_of_strongest": 2, "kinetic_energy_and_motion": "O 94%"}, {"frequency_cm-1": 311, "symmetry": "T", "area_percent_of_strongest": 2, "kinetic_energy_and_motion": "O 88%"}, {"frequency_cm-1": 317, "symmetry": "A", "area_percent_of_strongest": 100, "kinetic_energy_and_motion": "O 89%; stretches Bi–O"}, {"frequency_cm-1": 350, "symmetry": "T", "area_percent_of_strongest": "<1", "kinetic_energy_and_motion": "O 95%; stretches Bi–O"}, {"frequency_cm-1": 354, "symmetry": "E", "area_percent_of_strongest": 1, "kinetic_energy_and_motion": "O 95%; stretches Bi–O"}, {"frequency_cm-1": 369, "symmetry": "T", "area_percent_of_strongest": 1, "kinetic_energy_and_motion": "O 95%; stretches Bi–O"}, {"frequency_cm-1": 442, "symmetry": "E", "area_percent_of_strongest": 1, "kinetic_energy_and_motion": "O 98%; stretches Bi–O"}, {"frequency_cm-1": 451, "symmetry": "T", "area_percent_of_strongest": "<1", "kinetic_energy_and_motion": "O 97%; stretches Bi–O"}, {"frequency_cm-1": 480, "symmetry": "T", "area_percent_of_strongest": "<1", "kinetic_energy_and_motion": "O 96%; stretches Bi–O"}, {"frequency_cm-1": 523, "symmetry": "T", "area_percent_of_strongest": "<1", "kinetic_energy_and_motion": "O 96%; stretches Bi–O"}, {"frequency_cm-1": 548, "symmetry": "A", "area_percent_of_strongest": 60, "kinetic_energy_and_motion": "O 97%; stretches Bi–O"}, {"frequency_cm-1": 563, "symmetry": "T", "area_percent_of_strongest": "<1", "kinetic_energy_and_motion": "O 95%; stretches Bi–O"}, {"frequency_cm-1": 588, "symmetry": "T", "area_percent_of_strongest": "<1", "kinetic_energy_and_motion": "O 93%; stretches Bi–O"}, {"frequency_cm-1": 626, "symmetry": "E", "area_percent_of_strongest": 4, "kinetic_energy_and_motion": "O 96%; stretches Bi–O"}, {"frequency_cm-1": 627, "symmetry": "T", "area_percent_of_strongest": "<1", "kinetic_energy_and_motion": "O 92%; stretches Bi–O"}, {"frequency_cm-1": 642, "symmetry": "A", "area_percent_of_strongest": 13, "kinetic_energy_and_motion": "O 100%; stretches Sn–O"}], "optical_modes_by_where_symmetry_allows_them": {"Raman": "8A + 8E", "Raman and infrared": "24T"}, "mean_electronic_permittivity": 5.72}, "structure": {"cell": {"a": 10.26}, "sites": [["Bi", "24f", 0.0153, 0.1767, 0.3198], ["Sn", "2a", 0, 0, 0], ["O", "8c", 0.1888, 0.1888, 0.1888], ["O", "8c", 0.3894, 0.3894, 0.3894], ["O", "24f", 0.0119, 0.3661, 0.7455]], "relaxed_in": "r²SCAN", "starting_structure": "a calculated one from the Materials Cloud three-dimensional crystals database, as copied in the data set Massive Atomic Diversity"}, "ground_state": {"method": "r²SCAN", "program": "dft", "energy_above_hull_meV_per_atom": 16, "magnetic_order": "none"}, "notes_on_the_results": {"notes": ["Its lines under 50 cm⁻¹ aren't counted among the strongest, in the shares or in the efficiencies. They lie close to the laser's own line, and their areas go nearly as the inverse square of an unsure frequency. As calculated, and in percent of the strongest line above 50 cm⁻¹, those areas are 8 at 46 and 10 at 49 cm⁻¹.", "In the vibration at 317 cm⁻¹, with the largest move of an atom taken as 0.1 Å, the first-order changes of length include 0.00 to +0.08 Å for Bi–O (2.07 to 2.23 Å long, and changing most at 2.23).", "For the three strongest lines above 50 cm⁻¹, the sites with at least 15% of the kinetic energy are: O3 (89%) in the A line at 317 cm⁻¹; O3 (96%) in the A line at 548 cm⁻¹; Bi (80%) in the A line at 84 cm⁻¹. An element's sites are numbered in the structure's order.", "A separate calculation of its harmonic spectrum, by frozen waves, found no imaginary mode at its own wavevectors.", "The remaining notes are on the crystal's structure and ground state.", "The ground state's band edges weren't searched for again with spin–orbit coupling, so its gap with that may be too wide.", "Without spin–orbit coupling, a wide gap in r²SCAN of an oxide of Bi is typically within about 10% of the measured edge of absorption."]}, "run_times": {"this_property": ["r²SCAN DFPT Γ-point phonons, permittivity and Born charges with their ground state (33 atoms, 3×3×3 k-mesh, further k-points of its own for the field's response): 2.4 min on 16 vCPUs (AMD EPYC).", "r²SCAN DFPT Raman tensors and χ⁽²⁾ with their ground state (33 atoms, 2×2×2 k-mesh, 3×3×3 k-mesh for the density and further k-points of its own for the field's response): 5.0 min on 16 vCPUs (AMD EPYC).", "Together these used 2.0 vCPU-hours."]}}